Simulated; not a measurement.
{"formula": "Rb2PbSnBi2", "space_group": "P3m1", "property": "relaxed structure and formation energy", "method": {"name": "r²SCAN+rVV10", "program": "dft"}, "notes": ["A learned potential took the relaxation's first steps, and DFT finished it. No distortion of lower symmetry was looked for, except any that an order of spins or orbitals brings, so the crystal may be unstable against one.", "The hull is built from a list of measured and predicted phases of these elements, in the same method. Most of those were relaxed by a learned potential and then loosely by DFT, which in a few left the potential's cell as it was.", "Without spin–orbit coupling, which lowers free atoms of Tl, Pb, Bi and Po, the cohesive energy is too high.", "A label such as Rb1 counts that element's sites, in the structure's order.", "The formation energy is relative to bcc Rb, fcc Pb, grey Sn and rhombohedral Bi.", "Our list of phases has no other structure of this formula, so none was compared.", "Without spin–orbit coupling, the gap in r²SCAN+rVV10 of a compound of Pb, Bi or Po can be far wider than the real one, as it is in PbTe and Bi₂Te₃.", "With spin–orbit coupling a gap in r²SCAN+rVV10 is usually too narrow, so it needn't be nearer the real one than the gap without."], "caution": "Some of these results are doubtful; see the notes after them.", "values": {"formation_energy_eV_per_atom": -0.348, "energy_above_hull_meV_per_atom": 16, "cohesive_energy_eV_per_atom": 2.57, "band_gap_eV": 0.24, "gap_is_direct": false, "least_direct_gap_eV": 0.33, "density_g_per_cm3": 6.21, "volume_Å3_per_atom": 40.74, "magnetic_order": "none", "formation_energy_with_spin_orbit_eV_per_atom": -0.347, "band_gap_with_spin_orbit_eV": 0.0, "states_at_fermi_level_with_spin_orbit_per_eV_per_atom": null, "dimensions_of_bonding": 3, "is_polar": true, "nearest_neighbours_Å": {"Sn–Bi": 3.01, "Pb–Bi": 3.05, "Rb–Bi": 3.67}, "neighbours": {"Rb1": "3 Bi at 3.67 Å, 3 Sn at 3.78 Å and 6 Rb at 4.59 Å [1 more Bi at 4.13 Å]", "Rb2": "3 Bi at 3.68 Å, 3 Pb at 3.75 Å and 6 Rb at 4.59 Å [1 more Bi at 4.16 Å]", "Pb": "3 Bi at 3.05 Å and 3 Rb at 3.75 Å", "Sn": "3 Bi at 3.01 Å and 3 Rb at 3.78 Å", "Bi1": "3 Sn at 3.01 Å and 3 Rb at 3.68 Å [1 more Rb at 4.13 Å]", "Bi2": "3 Pb at 3.05 Å and 3 Rb at 3.67 Å [1 more Rb at 4.16 Å]"}, "lowest_mixture_of_other_formulas": [{"formula": "RbPbBi", "space_group": "C222_1", "share_of_atoms": 0.5, "formation_energy_eV_per_atom": -0.377, "structure_is_from": "our own calculations"}, {"formula": "RbSnBi", "space_group": "P6_3mc", "share_of_atoms": 0.5, "formation_energy_eV_per_atom": -0.352, "structure_is_from": "Alexandria"}], "energy_above_that_mixture_meV_per_atom": 16}, "structure": {"cell": {"a": 4.592, "c": 13.386}, "sites": [["Rb", "1a", 0, 0, 0], ["Rb", "1b", "1/3", "2/3", 0.4993], ["Pb", "1c", "2/3", "1/3", 0.6976], ["Sn", "1c", "2/3", "1/3", 0.2012], ["Bi", "1a", 0, 0, 0.3085], ["Bi", "1b", "1/3", "2/3", 0.81]], "relaxed_in": "r²SCAN+rVV10", "before_relaxation": {"source": "a calculated one from the Open Quantum Materials Database", "space_group": "P3m1", "cell": {"a": 4.625, "c": 13.633}, "sites": [["Rb", "1a", 0, 0, 0], ["Rb", "1b", "1/3", "2/3", 0.4994], ["Pb", "1c", "2/3", "1/3", 0.6969], ["Sn", "1c", "2/3", "1/3", 0.1995], ["Bi", "1a", 0, 0, 0.3062], ["Bi", "1b", "1/3", "2/3", 0.809]]}}, "notes_on_the_results": {"notes": ["The values with spin–orbit coupling rest on a further run, with no atom moved. All the others leave it out. Its states at the Fermi level have no value with spin–orbit coupling, since the mesh of k-points doesn't resolve so few.", "With a gap as narrow as this crystal's, r²SCAN+rVV10 can put the wrong valley lowest, as it does in Ge.", "No moments survive from a start with parallel spins.", "The band gap is indirect, from a point near k = (0.06, 0.03, 0) to Γ. At their nearest, the two edges' k-points lie 0.12 Å⁻¹ apart. The least direct gap lies at a point near k = (0.06, 0, 0). Here k is in the reciprocal axes of the conventional cell.", "With spin–orbit coupling it has no gap, as the valence and conduction bands overlap by at least 0.03 eV."], "on_the_method": {"known_error": "On compounds with a large volume per atom in our tests, it missed measured formation enthalpies by 0.06 eV per atom and volumes by 1.7% on average. Its competing phases and elements may have used any of our builds. Put on one zero, their energies agreed within 0.13 meV per atom in nine of ten, but about one magnetic run in fifty ended in another state."}}, "run_times": {"relaxation_and_ground_state": ["The learned potential PET-MAD, first guess at the structure, which DFT may not use (6 atoms): 9 s on 4 vCPUs (AMD EPYC).", "r²SCAN+rVV10 single point, 4 runs (6 atoms): from 8 s (72 k-points, spin-polarised, light settings) to 14 s (50 k-points, spin-polarised) on 4 vCPUs (Intel Xeon), summing to 39 s.", "r²SCAN+rVV10 relaxation, 2 runs (6 atoms): 10 s (192 k-points, 6 steps) and 14 s (144 k-points, 8 steps) on 16 vCPUs (Intel Xeon).", "r²SCAN+rVV10 single point with band energies, 3 runs (6 atoms, 144 k-points): from 13 s (bands at 20 k-points) to 20 s (bands at 70 k-points) on 4 vCPUs (Intel Xeon), summing to 48 s.", "r²SCAN+rVV10+SOC single point with band energies (6 atoms, 72 k-points, bands at 10 k-points): 5 s on 16 vCPUs (AMD EPYC).", "r²SCAN+rVV10+SOC single point with density of states (6 atoms, 144 k-points, 1,152-point k-mesh for the density of states): 76 s on 16 vCPUs (Intel Xeon).", "Together these used 34 vCPU-minutes."]}}